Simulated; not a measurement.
{"formula": "BaPb2IF5", "space_group": "P4/nmm", "property": "lattice thermal conductivity", "of": {"temperature_K": 300}, "method": {"name": "the phonons' Boltzmann equation with three-phonon, four-phonon and isotope scattering, and wave-like tunnelling between branches, on forces from r²SCAN", "program": "The DFT code, phono3py 4.13 and FourPhonon 1.3, with our own scripts for the force constants", "known_error": "In our tests near 300 K, some in PBEsol, crystals that were too anharmonic for this method or had imaginary modes came out at 0.3 to 4 times the measured value."}, "notes": ["The crystal is taken as perfectly ordered, and any mixing of its elements on one kind of site, as in a solid solution, would usually lower the conductivity, and greatly if their masses differ widely.", "An element's sites are numbered in the order in which the structure lists them.", "Wavevectors q are in the reciprocal axes of the conventional cell.", "The vibrations are calculated without spin–orbit coupling, which can shift them with such heavy atoms.", "The remaining notes are on the crystal's structure and ground state.", "Without spin–orbit coupling, the gap in r²SCAN of a halide of Tl or Pb is typically about 10% too narrow.", "With spin–orbit coupling a gap in r²SCAN is usually too narrow, so it needn't be nearer the real one than the gap without."], "caution": "Some of these results are doubtful; see the notes after them.", "structure": {"origin_choice": 2, "cell": {"a": 6.05, "c": 10.006}, "sites": [["Ba", "2a", 0.75, 0.25, 0], ["Pb", "2c", 0.25, 0.25, 0.2629], ["Pb", "2c", 0.25, 0.25, 0.6961], ["I", "2b", 0.75, 0.25, 0.5], ["F", "2c", 0.25, 0.25, 0.0344], ["F", "8j", 0.0141, 0.0141, 0.8222]], "relaxed_in": "r²SCAN", "starting_structure": "a calculated one from the Materials Project"}, "values": {"conductivity_W_per_m_K": null}, "ground_state": {"method": "r²SCAN", "program": "dft", "energy_above_hull_meV_per_atom": 0, "magnetic_order": "none"}, "notes_on_the_results": {"notes": ["The conductivity isn't settled, since at 300 K the calculated widths of its phonons are on average 9.9% of their frequencies, and we trust this perturbation theory only up to 8%. Without four-phonon scattering, whose calculated rates are unsure once they are so high, the mean width would be 6.3%. The fitted force constants give no imaginary phonon.", "The solution itself came to 0.68 W/(m K), as a mean over directions. That and the figures below may be far off, and count as no values. In our tests, crystals that were too anharmonic mostly came out at 0.4 to 0.9 times their measured conductivities, but CuI at 4 times. The force constants were fitted to the forces in 66 randomly displaced supercells, with Born charges found by perturbation theory with r²SCAN.", "By direction, the solution came to 0.84 W/(m K) in the plane of a and b, and 0.36 along c.", "The heat capacity is 1.91 MJ/(m³ K). In displacements as large as classical thermal motion's, the cubic forces are 23% of the harmonic ones. The strongest bonds set that figure, which says little of a loosely held atom. Over all the modes, most of which carry little heat, the phonons' widths are on average 9.9% of their frequencies, and would be 6.3% without four-phonon scattering. Four-phonon collisions make 34% of the scattering of those that carry the heat.", "Half of the heat is carried by phonons below 45 cm⁻¹, and nine tenths below 185, in a spectrum that reaches 378. Half is carried by free paths of over 2.2 nm, in modes that hold 3.5% of the heat capacity. Half is carried by phonons that are faster than 1.3 km/s, and half by those that live longer than 2.4 ps. These medians follow whichever modes still carry the heat, so more scattering can raise them. Those figures are of the mean over directions. In the worst one, half of the heat is carried by modes that hold 0.15% of the heat capacity, and the carriers' velocities have a median component that way of 1.2 km/s, and their lifetimes a median of 5.9 ps. In the best, those are 2.6%, 0.97 km/s and 2.0 ps.", "By frequency, in steps of 25 cm⁻¹ from zero, the shares of the heat are 30, 23, 18, 9, 3, 4, 2, 3, 3 and 2%, with 4% above 250. By branch, counted from the lowest at each wavevector, the first 6 carry 11, 16, 21, 4, 2 and 1%, and the other 48 together 46%.", "These are the 8 modes with the largest shares of the heat on this mesh of 405 wavevectors, each with its number of equivalent wavevectors, its frequency, speed and lifetime, and their joint share: branch 3 at q = (0, 0, 1/5), ×2, 17 cm⁻¹, 2.5 km/s, 28 ps, 5.0%; branch 3 at q = (1/9, 0, 0), ×4, 18 cm⁻¹, 2.8 km/s, 10.0 ps, 4.1%; branch 2 at q = (1/9, 0, 0), ×4, 14 cm⁻¹, 2.1 km/s, 13 ps, 3.2%; branch 3 at q = (1/9, 0, 1/5), ×8, 24 cm⁻¹, 2.3 km/s, 4.9 ps, 2.4%; branch 1 at q = (1/9, 0, 1/5), ×8, 11 cm⁻¹, 1.3 km/s, 13 ps, 1.9%; branch 2 at q = (2/9, 1/9, 0), ×8, 22 cm⁻¹, 1.9 km/s, 5.9 ps, 1.5%; branch 2 at q = (1/9, 1/9, 2/5), ×8, 23 cm⁻¹, 1.4 km/s, 9.6 ps, 1.3%; branch 2 at q = (1/9, 1/9, 1/5), ×8, 16 cm⁻¹, 1.5 km/s, 6.0 ps, 1.1%. The modes nearest Γ also stand for the longer waves that the mesh misses, so their shares, and those of the lowest frequencies, depend on the mesh. The four-phonon rates are sampled at random, so the lifetime and share of a mode that is scattered mostly that way can be far off.", "It would be 48% higher without four-phonon scattering, the same with one isotope of each element, and the same by relaxation times, which treat every collision as resisting the flow. Tunnelling between modes gives 43% of it, or 0.29 W/(m K), which is left out of the shares of the heat above. Our own correction for the longest sound waves, which phono3py's mesh samples poorly, gives 5% of the conductivity. In grains of 100 nm, whose walls scatter every phonon, it is 0.65 W/(m K), or 96% as much. That includes 0.29 W/(m K) of tunnelling, which was calculated again with the walls' scattering added to the modes' widths. Of the heat in those grains, tunnelling aside, half is carried below 50 cm⁻¹ and nine tenths below 191, and the lowest three branches carry 44%. With tunnelling, the conductivity within such a grain is 0.81 W/(m K) along a, 0.81 along b and 0.33 along c. Tunnelling isn't calculated again for the mean values without four-phonon scattering and with one isotope of each element, but is held at 0.29 W/(m K).", "By the fitted force constants, the lowest optical mode at Γ is 33 cm⁻¹, moving the atoms mostly perpendicular to c, with 45% of its kinetic energy on Pb (42% on Pb2), 28% on F (16% on F1 and 12% on F2) and 23% on Ba; and the lowest mode of the waves that double the cell, at Z, is 18 cm⁻¹, moving the atoms mostly perpendicular to c, with 63% of its kinetic energy on Pb (32% on Pb1 and 31% on Pb2), 26% on Ba and 11% on F. Under 40 cm⁻¹ the fit can be off by tens of cm⁻¹, and can hide a weak instability. A mode can be low because its atoms are heavy, so these shares needn't show which atom is held most loosely.", "At 300 K its phonons are strongly damped. Heat then also shifts their frequencies, which is left out, and can change the value by a third or more.", "A separate calculation of its harmonic spectrum, by frozen waves, found no imaginary mode at its own wavevectors."]}, "run_times": {"this_property": ["Drawing of randomly displaced supercells: 3 s on 4 vCPUs (AMD EPYC).", "r²SCAN single point, 32 runs: from 8 s (90 atoms, 2 k-points) to 28 s (90 atoms, 4 k-points) on 16 vCPUs (AMD EPYC), summing to 8.1 min.", "r²SCAN single point, 38 runs: from 16 s (72 atoms, 1 k-point) to 28 s (72 atoms, 2 k-points) on 4 vCPUs (AMD EPYC), summing to 15 min.", "r²SCAN DFPT permittivity and Born charges with their ground state (18 atoms, 36 k-points, further k-points of its own for the field's response): 23 s on 16 vCPUs (AMD EPYC).", "phono3py and FourPhonon, phonon Boltzmann transport with three-phonon scattering and randomly sampled four-phonon processes, after a fit of force constants to given forces (18 atoms, 405 three-phonon q-points): 3.1 min on 16 vCPUs (AMD EPYC).", "Together these used 4.1 vCPU-hours."]}}